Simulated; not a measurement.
{"formula": "Sr2AmVO6", "space_group": "Fm-3m", "property": "magnetic ordering temperature, exchange couplings and magnons", "method": {"name": "r²SCAN linear response, with a classical Monte Carlo", "program": "The DFT code and UppASD 6.0.2", "known_error": "For each of ten metals of 3d elements in our tests, it gave too high an ordering temperature, by a factor of up to two, and for SrFeO₃ by four."}, "notes": ["The spins are turned slightly, with all the electrons free to relax, and the energy is mapped on E = −Σ J e·e over pairs of unit vectors, so a positive J favours parallel spins.", "The response is on a k-mesh of 729 points, with 112 empty bands and a smearing of 0.1 eV.", "The Curie–Weiss temperature is much rougher than an ordering temperature, and can have the wrong sign where couplings compete.", "The remaining notes are on the crystal's structure and ground state.", "Nearly all the compounds of Am from which the hull is built are copies of like elements' compounds, so a missing competing phase is likelier than usual.", "A partly filled 5f shell has several states in r²SCAN, and a calculation can end in one that is up to 0.1 eV per atom above the lowest, with another gap and another ranking of the magnetic orders. In our tests against measurement, r²SCAN bound trivalent americium too weakly, by about 0.8 eV for each Am atom, and tetravalent by 0.4. So it can make americium divalent where it really isn't.", "The ground state's moments on americium are the spins alone, without the orbital moments that spin–orbit coupling brings. In trivalent americium, the usual kind, the orbital moment cancels the spin, so americium may really have no moment.", "r²SCAN puts the filled 5f levels of americium too high and the empty ones too low, which can close a gap, and then makes its magnetic order unreliable.", "Without a U, r²SCAN can turn an insulating oxide or halide with moments into a metal.", "r²SCAN can give a metal moments that are too large, or that the real one lacks, and can choose the wrong order."], "caution": "Some of these results are doubtful; see the notes after them.", "values": {"curie_temperature_K": null}, "structure": {"cell": {"a": 8.197}, "sites": [["Sr", "8c", 0.25, 0.25, 0.25], ["Am", "4a", 0, 0, 0], ["V", "4b", 0.5, 0.5, 0.5], ["O", "24e", 0.2687, 0, 0]], "relaxed_in": "r²SCAN", "starting_structure": "a guess, made by putting other elements into another crystal's structure, with its cell estimated from like compounds, by learned potentials and a fit to DFT's volumes"}, "ground_state": {"method": "r²SCAN", "program": "dft", "energy_above_hull_meV_per_atom": 175, "magnetic_order": "ferromagnetic"}, "notes_on_the_results": {"notes": ["Because of the f moments of Am, none of the figures below is given as a value.", "An oxide or a halide without a gap is often a false metal, whose couplings can be far from the real crystal's.", "In this calculation it is a metal. Its spins are Am 5.43 and V 0.56 μB, with what they induce around them. Spin–orbit coupling is left out, and the functional describes the f moments of Am badly, so what follows may be far from the truth.", "The chief couplings in meV, each with the first atom's number of such neighbours: Am–V +26.8 (4 at 4.10 Å), +17.1 (2 at 4.10 Å); Am–Am −2.3 (12 at 5.80 Å), +3.5 (4 at 8.20 Å), −1.9 (2 at 8.20 Å); V–V +3.4 (12 at 5.80 Å).", "All of one atom's couplings add up to: Am +120, V +182 meV. The model fades them out between 7 and 14 Å, and each sum is of the faded ones, though the chief couplings are given whole. Pairs that the crystal's symmetry relates have different couplings in this order, which no Heisenberg model on a rigid lattice would give. One cause may be that the order strains the cell, so that the pairs' lengths differ from those listed by up to 0.09 Å. The couplings are therefore averaged for all but the magnons, and then add up to: Am +120, V +182 meV.", "In the model this order is stable against every small turn, so no spiral, canting or other order lies lower.", "In a classical Monte Carlo (UppASD) it orders at 445 K, against 597 K in mean field. Pairs with the small moments of V carry 88% of the couplings. Such moments change their size as they turn, which the model leaves out, so the temperatures are rough. The Curie–Weiss temperature is +44 K.", "Magnons, by UppASD's linear spin-wave theory without anisotropy: their band is 697 meV wide, and the stiffness D of ħω = Dq² is 299 meV Å², the geometric mean of three principal values that run from 180 to 390. That is an exchange stiffness A of 5.2 pJ/m. The higher magnons would be broadened by the electrons' spin flips.", "The remaining notes are on the crystal's structure and ground state.", "A distortion to a lower symmetry strains the crystal by up to 1.1% and shifts atoms by up to 0.01 Å, which is averaged out in the structure that is given."]}, "run_times": {"this_property": ["r²SCAN single point (10 atoms, 5×5×5 k-mesh, spin-polarised, light settings): 21 s on 4 vCPUs (Intel Xeon).", "r²SCAN single point with exchange couplings (10 atoms, 9×9×9 k-mesh, spin-polarised): 10 min on 16 vCPUs (Intel Xeon).", "UppASD, classical Heisenberg Monte Carlo temperature scan with the model's ground state and spin waves (2 spins and 170 couplings per cell, supercells of some thousands of spins): 21 s on 16 vCPUs (AMD EPYC).", "Together these used 2.9 vCPU-hours."]}}